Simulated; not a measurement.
{"series": "XPS lines: A vacancy of Ti, in a stack of monoclinic HfO₂(001) between Ti₃AlC(001) electrodes, by its depth", "what_changes": "its depth. The atom with the hole differs too, as each member says", "about": "These values are gathered from the members' own records, and the series may have further members that aren't given here. A pair of members is compared in the methods that have both. The methods disagree on it if two put it in opposite orders, each by more than any stated margin, and it's otherwise too close to tell if one is within that margin. Signs are counted likewise. A percentage is null where the mean size is within the margin. Agreement between methods doesn't show that they're right.", "quantities": [{"quantity": "the change that the defect makes in an atom's Al 2p binding energy, in eV", "methods_and_checks": ["XPS binding energies by ΔSCF in VASP 6.6.1, with plane waves to 420 eV and PAW potentials, in the meta-GGA r²SCAN, the meta-GGA LAK and the GGA PBEsol, each self-consistent. A binding energy is the total energy with one core electron taken from one atom, less the ground state's, with the atoms held. The valence electrons relax about the hole. The hole is spherical and has no spin, and the other core electrons are frozen, so there are no multiplets, spin–orbit splittings, satellites or widths. The structures were relaxed beforehand in our DFT code's r²SCAN. The runs have the one k-point (¼, ¼, 0), 0.2 eV of Gaussian smearing and no spin. The electron goes to the Fermi level, so the cell stays neutral. The hole's periodic images are removed by this study's own model of a Gaussian charge between grounded plates, with the oxide's calculated optical permittivity. The metal's electrons screen the hole, partly on its own atom, whose gain is counted in the bands within about 1 eV of the Fermi level. Holes are made only in the metal and within about 5.5 Å of it, since in so small a cell a further one and its images can pull the oxide's conduction band down to the Fermi level. The defect has the lowest form that a search found near its site, from starts that were built by rule or proposed by learned potentials. It's named as it was built, and its bonds show what it became. Only a few of the added and near atoms have a hole. Most near ones were picked for a bond to an added atom or for the largest change of their potential in our DFT code, so they aren't typical. The Fermi level sets its charge. Its own images are removed by that model too, with the static permittivity and a charge that is fitted to the far atoms' levels. Each binding energy is calculated as a difference from the same line in a gas, and put on an absolute scale by the measured Al 2p at 79.33 eV in Al(C₅H₇O₂)₃ (as given in Schaaf, Lawrence Berkeley Laboratory preprint LBL-4176, 1975, on an old scale that is probably about 0.2 eV low). A shift uses no measured value. Against measurements, this study's HSE06 values (r²SCAN's at metals) were off on average by 0.32 eV (28.4%) in 55 shifts of atoms at interfaces or defects (with the right sign in 50 of the 51 of 0.3 eV or more), 0.33 eV (12.1%) in 16 shifts between layers (with the right sign in 16 of the 16 of 0.3 eV or more) and 0.42 eV (42% of a typical shift of 1 eV) in 38 lines counted from another element's or from a metal's Fermi level. Our marks are 25% with nine right signs in ten for each of the first two groups, and 0.5 eV for the third. By those, the first misses. Without GeO₂'s values, whose miss led us to change Ge's PAW file, the first group was 0.29 eV (26.6%) off, and the first misses. 49 more measured values have no calculated one. A measured peak's assignment to a bonding is itself often inferred, and some were measured on another shell, as Ga's and Ge's 3d. As a test of the frozen core, HSE06's shifts between gas molecules were set against all-electron ΔSCF in PySCF: Al 2p was, on average over 2 shifts, 0.15 eV (12%) off. Each value is one atom's, in one small model, and atoms of one bonding differ by a few tenths of an eV in a glass. The core is frozen but for the hole."], "members": [{"member": "a vacancy of Ti (built at Ti50), 4.1 Å into the electrode from the electrode's outer plane at interface 1: Al54, 3.1 Å from the defect's centre, with bonds to eleven Ti", "r²SCAN": -0.29, "LAK": -0.3, "PBEsol": -0.27}, {"member": "a vacancy of Ti (built at Ti95), in the electrode's outer plane at interface 1: Al87, 2.7 Å from the defect's centre, with bonds to five Ti and one O", "note": "With the defect, O105 lies 1.9 Å from its own site in the clean stack.", "r²SCAN": 0.75, "LAK": 0.71, "PBEsol": 0.64}], "agreement": {"margin": 0.1, "all methods": {"on_each_member's_sign": {"agree": 2, "disagree": 0}, "on_each_pair's_order": {"agree": 1, "disagree": 0}}, "LAK against r²SCAN": {"on_each_member's_sign": {"agree": 2, "disagree": 0}, "on_each_pair's_order": {"agree": 1, "disagree": 0}, "mean_difference": -0.025, "mean_absolute_difference_as_percent_of_the_mean_size": 4.8, "mean_absolute_difference_in_changes_between_members_as_percent_of_their_mean_size": 2.9}, "PBEsol against r²SCAN": {"on_each_member's_sign": {"agree": 2, "disagree": 0}, "on_each_pair's_order": {"agree": 1, "disagree": 0}, "mean_difference": -0.045, "mean_absolute_difference_as_percent_of_the_mean_size": 12.5, "mean_absolute_difference_in_changes_between_members_as_percent_of_their_mean_size": 12.5}}}, {"quantity": "the change that the defect makes in an atom's C 1s binding energy, in eV", "methods_and_checks": ["XPS binding energies by ΔSCF in VASP 6.6.1, with plane waves to 420 eV and PAW potentials, in the meta-GGA r²SCAN, the meta-GGA LAK and the GGA PBEsol, each self-consistent. A binding energy is the total energy with one core electron taken from one atom, less the ground state's, with the atoms held. The valence electrons relax about the hole. The hole is spherical and has no spin, and the other core electrons are frozen, so there are no multiplets, spin–orbit splittings, satellites or widths. The structures were relaxed beforehand in our DFT code's r²SCAN. The runs have the one k-point (¼, ¼, 0), 0.2 eV of Gaussian smearing and no spin. The electron goes to the Fermi level, so the cell stays neutral. The hole's periodic images are removed by this study's own model of a Gaussian charge between grounded plates, with the oxide's calculated optical permittivity. The metal's electrons screen the hole, partly on its own atom, whose gain is counted in the bands within about 1 eV of the Fermi level. Holes are made only in the metal and within about 5.5 Å of it, since in so small a cell a further one and its images can pull the oxide's conduction band down to the Fermi level. The defect has the lowest form that a search found near its site, from starts that were built by rule or proposed by learned potentials. It's named as it was built, and its bonds show what it became. Only a few of the added and near atoms have a hole. Most near ones were picked for a bond to an added atom or for the largest change of their potential in our DFT code, so they aren't typical. The Fermi level sets its charge. Its own images are removed by that model too, with the static permittivity and a charge that is fitted to the far atoms' levels. Each binding energy is calculated as a difference from the same line in a gas, and put on an absolute scale by the measured C 1s at 290.91 eV in CH₄ (as given in Huang, J. Chem. Theory Comput., 20, 7990, 2024). A shift uses no measured value. Against measurements, this study's HSE06 values (r²SCAN's at metals) were off on average by 0.32 eV (28.4%) in 55 shifts of atoms at interfaces or defects (with the right sign in 50 of the 51 of 0.3 eV or more), 0.33 eV (12.1%) in 16 shifts between layers (with the right sign in 16 of the 16 of 0.3 eV or more) and 0.42 eV (42% of a typical shift of 1 eV) in 38 lines counted from another element's or from a metal's Fermi level. Our marks are 25% with nine right signs in ten for each of the first two groups, and 0.5 eV for the third. By those, the first misses. Without GeO₂'s values, whose miss led us to change Ge's PAW file, the first group was 0.29 eV (26.6%) off, and the first misses. 49 more measured values have no calculated one. A measured peak's assignment to a bonding is itself often inferred, and some were measured on another shell, as Ga's and Ge's 3d. As a test of the frozen core, HSE06's shifts between gas molecules were set against all-electron ΔSCF in PySCF: C 1s was, on average over 6 shifts, 0.09 eV (2%) off, mostly too large. Each value is one atom's, in one small model, and atoms of one bonding differ by a few tenths of an eV in a glass. The core is frozen but for the hole."], "members": [{"member": "a vacancy of Ti (built at Ti50), 4.1 Å into the electrode from the electrode's outer plane at interface 1: C33, 2.0 Å from the defect's centre, with bonds to five Ti", "r²SCAN": -0.39, "LAK": -0.45, "PBEsol": -0.37}, {"member": "a vacancy of Ti (built at Ti50), 4.1 Å into the electrode from the electrode's outer plane at interface 1: C73, 2.1 Å from the defect's centre, with bonds to five Ti", "r²SCAN": -0.4, "LAK": -0.46, "PBEsol": -0.38}, {"member": "a vacancy of Ti (built at Ti95), in the electrode's outer plane at interface 1: C80, 2.1 Å from the defect's centre, with bonds to five Ti", "note": "With the defect, O105 lies 1.9 Å from its own site in the clean stack.", "r²SCAN": -0.29, "LAK": -0.34, "PBEsol": -0.27}], "agreement": {"margin": 0.1, "all methods": {"on_each_member's_sign": {"agree": 3, "disagree": 0}, "on_each_pair's_order": {"agree": 1, "disagree": 0, "too_close_to_tell": 2}}, "LAK against r²SCAN": {"on_each_member's_sign": {"agree": 3, "disagree": 0}, "on_each_pair's_order": {"agree": 1, "disagree": 0, "too_close_to_tell": 2}, "mean_difference": -0.0567, "mean_absolute_difference_as_percent_of_the_mean_size": 15.7, "mean_absolute_difference_in_changes_between_members_as_percent_of_their_mean_size": null}, "PBEsol against r²SCAN": {"on_each_member's_sign": {"agree": 3, "disagree": 0}, "on_each_pair's_order": {"agree": 1, "disagree": 0, "too_close_to_tell": 2}, "mean_difference": 0.02, "mean_absolute_difference_as_percent_of_the_mean_size": 5.6, "mean_absolute_difference_in_changes_between_members_as_percent_of_their_mean_size": null}}}]}